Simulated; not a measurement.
{"material": "amorphous SiO₂/largely crystalline HfO₂ with an oxide layer of 75% Sn and 25% W", "family": "dipole layers between amorphous silica and largely crystalline hafnia", "design": {"dopant": "Sn", "codopant": "W", "share": 25}, "added_cations_1e14_per_cm2": {"Sn": 5.44, "W": 1.81}, "method": "Learned potentials made this structure. NEP89 quenched the two films, and PET-MAD relaxed them, and then, with every mass set to 25 u, melted the middle of the stack at 5000 K, held it at 3200 K for 4.5 ps, cooled it to 1400 K in 9 ps and then to 100 K, and relaxed it. r²SCAN at 500 eV (PAW, Γ point, dipole correction) then relaxed it for up to 12 steps, towards 0.12 eV/Å. Atoms tagged 0 stayed where the potentials put them, and those tagged 2 moved as one body. The undoped stacks' and crystalline oxides' values were calculated beforehand in the DFT code, with the same PAW files. A threshold shift is the vacuum step of a blank, which is the same stack with a layer of HfO₂, less this stack's.", "check_against_measurements": "This method missed its check: for six elements, differences between mean shifts were 0.32 V off, where 0.25 was allowed and predicting no change gives 0.44. That supports a large change's direction, and not its size. The other quantities are unchecked. No measured shift was compared for Sn. No measured shift was compared for W.", "limits": "There is no silicon channel, gate metal or fixed charge, and the layer was put at the interface by hand. The potentials have no explicit long-range electrostatics. PET-MAD's energies favour large dipoles more than r²SCAN's do, so it probably exaggerates differences between layers. The slab's free faces can set its gap. The melt's height is fixed by an assumed volume for each oxide, which the added thickness mostly repeats.", "note": "This is one small glass. Its step scatters from glass to glass by 0.6 to 1.2 V, depending on the layer, so only the mean of many is a prediction. A state's shares are as the DFT code divides it among the atoms, and another division would give other shares.", "zero_of_the_shifts": "The blank only adds HfO₂ to HfO₂, which should shift nothing, yet its vacuum step lies 0.26 ± 0.05 V from that of the stack with no layer, for an unknown cause. So the zero of these shifts is unsure by about that much, and those from the blank were mostly more negative than the measured ones. This layer's mean shift is negative from the blank and positive from the stack with no layer, so the calculation doesn't show which way it moves a threshold.", "threshold_shift_of_all_cells_V": {"mean": -0.111, "standard_error": 0.076, "cells": 116, "mean_from_the_stack_with_no_layer": 0.153}, "r2SCAN": {"vacuum_step_hafnia_less_silica_eV": -1.048, "slab_gap_eV": 2.948, "highest_filled_state_shares": {"O": 0.95, "Si": 0.0, "Hf": 0.04, "W": 0.0, "Sn": 0.01}, "lowest_empty_state_shares": {"O": 0.57, "Si": 0.05, "Hf": 0.02, "W": 0.01, "Sn": 0.36}, "threshold_shift_V": -0.743, "largest_force_left_eV_per_angstrom": 0.239, "dopants": {"Sn": {"effective_coordination_number": 4.78, "oxygen_bond_angstrom": 2.014, "share_of_its_oxygens_on_Si": 0.36, "share_of_its_oxygens_on_Hf": 0.6}, "W": {"effective_coordination_number": 5.12, "oxygen_bond_angstrom": 1.885, "share_of_its_oxygens_on_Si": 0.18, "share_of_its_oxygens_on_Hf": 0.73}}, "Si_O_Si_bridges": 42, "oxygens_on_one_Si": 12, "O_O_bonds": 0}, "structure_from_the_learned_potentials": {"cell_angstrom": [10.5, 10.5, 30.0], "elements": "O O Si O Si O Si O O O O Si O Si O O Si O O O O O O Si O O O O Si O O O Si Si Si O O Si O O Si O Si O O Si Si O O Si O Si Si O Si Si O O O O O O O O O O O Si O O Si Si Hf O O Hf O Hf Hf O O O O O O Hf O Hf O O O O O Hf Hf O Hf Hf O O Hf Hf O O Hf Hf Hf O O Hf O Hf O O O O O O Hf Hf O O O Hf O Hf O O O O O O O O O O O O Hf O O O Hf Hf W Sn O O O O O O O O O O O O O W Sn Sn Sn O O Sn O O Sn O", "tags": "11100011000100101010111111001111011110100100110001010000101110011011010122222211221222221121222212211121121121211122221212121121112111112112112111111111111111111111111111", "positions_angstrom": [[6.378, 0.573, 13.167], [3.966, 3.887, 10.234], [0.523, 7.1, 11.564], [10.055, 2.446, 9.278], [4.059, 4.326, 6.328], [10.076, 6.903, 8.12], [6.205, 4.588, 12.608], [9.007, 4.33, 10.33], [9.13, 8.247, 6.241], [6.52, 6.773, 8.083], [8.006, 0.011, 6.173], [3.953, 8.035, 10.373], [5.602, 4.932, 6.262], [1.937, 6.441, 6.02], [1.044, 7.567, 10.102], [5.473, 0.71, 6.911], [6.192, 7.108, 13.974], [7.048, 4.171, 8.315], [7.111, 7.573, 12.743], [9.766, 10.467, 8.026], [9.64, 0.466, 10.494], [5.547, 7.966, 10.17], [3.551, 9.386, 9.478], [3.212, 0.485, 9.646], [6.521, 2.729, 10.291], [5.82, 0.373, 15.835], [3.003, 5.303, 5.482], [2.064, 6.485, 7.646], [0.486, 0.983, 11.291], [5.175, 3.226, 12.432], [1.414, 4.446, 9.628], [5.394, 5.808, 13.372], [3.913, 1.186, 6.755], [8.138, 8.21, 11.672], [7.4, 4.095, 9.96], [3.639, 8.512, 11.894], [0.538, 5.52, 11.95], [9.46, 9.825, 6.536], [6.621, 5.066, 11.07], [7.665, 1.368, 8.368], [1.809, 9.397, 6.278], [8.045, 7.771, 10.108], [6.841, 5.403, 7.26], [6.835, 9.361, 8.287], [0.748, 0.065, 12.64], [0.059, 3.63, 10.261], [6.793, 7.977, 9.142], [0.389, 10.054, 5.752], [3.007, 0.001, 6.045], [4.971, 2.755, 10.817], [3.948, 2.685, 6.036], [3.033, 4.897, 9.347], [1.074, 7.456, 8.481], [0.328, 6.162, 5.715], [9.141, 1.09, 9.042], [9.542, 6.713, 6.593], [1.786, 0.628, 10.361], [3.537, 4.511, 7.809], [4.324, 1.283, 10.587], [7.157, 6.552, 15.175], [9.623, 7.731, 12.012], [3.166, 1.264, 8.2], [1.465, 8.93, 7.84], [5.411, 8.343, 14.755], [3.419, 6.475, 9.886], [2.218, 7.992, 5.516], [3.332, 0.541, 13.761], [7.954, 0.256, 13.088], [8.254, 5.712, 6.48], [0.502, 2.636, 11.516], [6.946, 0.243, 7.417], [5.776, 9.25, 16.119], [9.782, 8.708, 24.08], [2.778, 2.211, 22.512], [8.027, 4.615, 24.507], [8.03, 0.801, 22.992], [9.776, 2.213, 22.509], [4.529, 0.801, 22.995], [2.618, 7.444, 20.251], [0.53, 0.427, 17.188], [2.778, 7.459, 22.495], [1.03, 9.853, 24.512], [6.64, 9.182, 19.602], [8.033, 9.857, 24.513], [9.78, 4.931, 22.692], [6.28, 8.71, 24.084], [6.278, 10.186, 22.703], [1.031, 6.046, 22.975], [4.607, 3.52, 20.693], [8.058, 6.708, 20.799], [4.526, 9.856, 24.518], [6.15, 1.043, 18.722], [9.785, 7.459, 22.492], [2.78, 3.464, 24.093], [6.279, 3.467, 24.088], [8.028, 2.171, 24.464], [2.887, 2.223, 20.363], [9.778, 3.465, 24.091], [9.781, 10.185, 22.697], [5.814, 6.343, 18.698], [8.067, 10.485, 19.053], [9.917, 2.241, 17.19], [4.531, 2.169, 24.468], [4.602, 0.984, 20.842], [4.589, 4.867, 19.174], [1.03, 0.8, 22.991], [9.734, 2.761, 20.486], [0.906, 6.242, 20.8], [1.03, 7.41, 24.451], [9.894, 7.509, 20.452], [1.03, 4.609, 24.509], [1.249, 7.626, 16.668], [0.585, 6.101, 17.901], [4.472, 6.177, 20.887], [6.28, 4.932, 22.687], [8.033, 7.417, 24.446], [6.275, 2.212, 22.508], [2.782, 4.929, 22.695], [4.661, 10.126, 19.09], [8.03, 6.05, 22.973], [7.263, 8.757, 16.631], [4.531, 4.613, 24.509], [8.201, 1.016, 17.304], [2.779, 8.708, 24.083], [3.016, 3.469, 18.679], [0.968, 10.264, 19.174], [1.025, 2.166, 24.465], [4.261, 8.61, 20.286], [9.847, 6.654, 15.135], [1.174, 3.524, 17.014], [6.282, 7.462, 22.494], [6.003, 3.503, 18.422], [0.164, 4.051, 14.323], [1.995, 8.498, 18.329], [1.099, 8.787, 20.658], [7.944, 0.982, 20.81], [4.533, 7.416, 24.446], [2.782, 5.854, 18.9], [6.306, 2.441, 20.37], [2.78, 10.184, 22.699], [9.868, 1.29, 19.132], [1.147, 1.062, 20.864], [4.53, 6.048, 22.974], [6.569, 2.285, 16.911], [1.29, 4.478, 18.505], [8.978, 3.113, 14.185], [8.732, 1.655, 12.871], [9.533, 9.114, 19.267], [2.094, 6.382, 15.393], [1.189, 3.613, 20.296], [8.51, 6.441, 17.658], [4.728, 9.148, 17.332], [1.506, 9.154, 15.036], [7.518, 4.21, 13.425], [7.954, 9.782, 11.799], [1.452, 7.586, 12.844], [5.37, 2.864, 15.423], [8.252, 3.209, 16.131], [7.948, 3.551, 20.567], [8.481, 7.329, 16.224], [4.995, 1.398, 14.201], [6.148, 7.396, 20.322], [0.824, 5.821, 13.99], [9.904, 8.639, 16.58], [8.645, 9.909, 14.33], [2.355, 9.424, 13.15], [2.858, 0.629, 18.983], [9.926, 3.829, 18.676], [10.356, 10.272, 15.316], [10.16, 1.726, 15.211]]}, "structure_after_r2SCAN": {"cell_angstrom": [10.5, 10.5, 30.0], "elements": "O O Si O Si O Si O O O O Si O Si O O Si O O O O O O Si O O O O Si O O O Si Si Si O O Si O O Si O Si O O Si Si O O Si O Si Si O Si Si O O O O O O O O O O O Si O O Si Si Hf O O Hf O Hf Hf O O O O O O Hf O Hf O O O O O Hf Hf O Hf Hf O O Hf Hf O O Hf Hf Hf O O Hf O Hf O O O O O O Hf Hf O O O Hf O Hf O O O O O O O O O O O O Hf O O O Hf Hf W Sn O O O O O O O O O O O O O W Sn Sn Sn O O Sn O O Sn O", "tags": "11100011000100101010111111001111011110100100110001010000101110011011010122222211221222221121222212211121121121211122221212121121112111112112112111111111111111111111111111", "positions_angstrom": [[6.188, 0.376, 12.921], [3.923, 3.814, 10.198], [0.463, 6.934, 11.471], [10.055, 2.446, 9.278], [4.059, 4.326, 6.328], [10.076, 6.903, 8.12], [6.113, 4.501, 12.513], [8.932, 4.247, 10.358], [9.13, 8.247, 6.241], [6.52, 6.773, 8.083], [8.006, 0.011, 6.173], [3.947, 7.976, 10.326], [5.602, 4.932, 6.262], [1.937, 6.441, 6.02], [1.05, 7.538, 10.095], [5.473, 0.71, 6.911], [6.127, 6.981, 13.822], [7.048, 4.171, 8.315], [7.123, 7.403, 12.643], [9.766, 10.467, 8.026], [9.605, 0.431, 10.478], [5.55, 7.953, 10.174], [3.545, 9.332, 9.435], [3.188, 0.424, 9.618], [6.477, 2.661, 10.235], [5.688, 0.236, 15.571], [3.003, 5.303, 5.482], [2.064, 6.485, 7.646], [0.458, 0.915, 11.26], [5.114, 3.124, 12.36], [1.4, 4.398, 9.593], [5.286, 5.712, 13.252], [3.913, 1.186, 6.755], [8.138, 8.087, 11.599], [7.352, 4.037, 9.937], [3.567, 8.41, 11.842], [0.369, 5.338, 11.743], [9.46, 9.825, 6.536], [6.513, 5.003, 10.992], [7.665, 1.368, 8.368], [1.809, 9.397, 6.278], [8.066, 7.644, 10.043], [6.841, 5.403, 7.26], [6.835, 9.361, 8.287], [0.647, -0.066, 12.591], [0.037, 3.635, 10.317], [6.793, 7.977, 9.142], [0.389, 10.054, 5.752], [3.007, 0.001, 6.045], [4.93, 2.679, 10.744], [3.948, 2.685, 6.036], [3.006, 4.854, 9.332], [1.074, 7.456, 8.481], [0.328, 6.162, 5.715], [9.141, 1.09, 9.042], [9.542, 6.713, 6.593], [1.768, 0.535, 10.356], [3.537, 4.511, 7.809], [4.292, 1.204, 10.568], [7.059, 6.442, 15.063], [9.631, 7.664, 11.995], [3.166, 1.264, 8.2], [1.465, 8.93, 7.84], [5.325, 8.225, 14.516], [3.418, 6.423, 9.866], [2.218, 7.992, 5.516], [3.178, 0.374, 13.665], [7.782, 0.14, 12.902], [8.254, 5.712, 6.48], [0.482, 2.557, 11.52], [6.946, 0.243, 7.417], [5.63, 9.13, 15.871], [9.548, 8.316, 23.734], [2.545, 1.819, 22.165], [7.794, 4.223, 24.16], [7.797, 0.409, 22.645], [9.543, 1.821, 22.162], [4.296, 0.409, 22.648], [2.392, 7.15, 19.946], [0.384, 0.3, 16.922], [2.545, 7.066, 22.149], [0.796, 9.461, 24.166], [6.404, 8.899, 19.308], [7.8, 9.465, 24.166], [9.547, 4.539, 22.346], [6.047, 8.318, 23.738], [6.045, 9.793, 22.356], [0.798, 5.654, 22.628], [4.339, 3.203, 20.354], [7.828, 6.359, 20.438], [4.293, 9.464, 24.171], [5.913, 0.751, 18.381], [9.552, 7.067, 22.146], [2.547, 3.072, 23.747], [6.046, 3.075, 23.742], [7.794, 1.779, 24.118], [2.639, 1.914, 20.056], [9.545, 3.073, 23.744], [9.548, 9.793, 22.35], [5.527, 6.101, 18.34], [7.833, 10.189, 18.708], [9.722, 2.082, 16.996], [4.298, 1.777, 24.122], [4.373, 0.65, 20.513], [4.345, 4.597, 18.829], [0.797, 0.408, 22.644], [9.372, 2.47, 20.223], [0.738, 5.787, 20.463], [0.796, 7.018, 24.104], [9.671, 7.029, 19.876], [0.797, 4.217, 24.162], [1.048, 7.39, 16.51], [0.201, 6.127, 18.022], [4.247, 5.83, 20.534], [6.046, 4.54, 22.34], [7.799, 7.024, 24.1], [6.042, 1.82, 22.162], [2.548, 4.537, 22.348], [4.4, 9.834, 18.792], [7.797, 5.658, 22.626], [7.11, 8.683, 16.46], [4.298, 4.221, 24.162], [8.03, 0.835, 17.02], [2.546, 8.315, 23.736], [2.679, 3.267, 18.446], [0.732, 9.973, 18.897], [0.792, 1.774, 24.119], [4.041, 8.292, 19.977], [9.784, 6.435, 15.19], [0.82, 3.627, 16.85], [6.048, 7.07, 22.148], [5.756, 3.239, 18.143], [0.035, 3.894, 14.084], [1.884, 8.343, 18.028], [0.82, 8.364, 20.284], [7.723, 0.696, 20.46], [4.3, 7.024, 24.1], [2.546, 5.658, 18.472], [6.022, 2.118, 20.061], [2.546, 9.792, 22.353], [9.649, 1.036, 18.852], [0.961, 0.648, 20.552], [4.297, 5.656, 22.627], [6.39, 2.08, 16.646], [1.005, 4.34, 18.453], [8.834, 2.984, 14.021], [8.496, 1.573, 12.7], [9.296, 8.84, 18.99], [1.97, 6.139, 15.319], [0.91, 3.23, 20.063], [8.26, 6.466, 17.655], [4.516, 8.959, 16.997], [1.32, 8.925, 14.87], [7.445, 4.184, 13.315], [7.869, 9.65, 11.631], [1.444, 7.295, 12.754], [5.207, 2.723, 15.178], [8.087, 3.062, 15.935], [7.611, 3.276, 20.313], [8.333, 7.233, 16.14], [4.846, 1.273, 13.951], [5.942, 7.087, 19.991], [0.701, 5.651, 13.893], [9.719, 8.545, 16.381], [8.488, 9.818, 14.152], [2.243, 9.243, 13.066], [2.637, 0.391, 18.659], [9.615, 3.66, 18.526], [10.233, 10.154, 15.082], [10.029, 1.614, 15.006]]}, "run_times": ["melt and quench of 2 cells with the learned potential PET-MAD, 64 runs (170 atoms): 2,104 to 5,144 s each on 4 vCPUs (AMD EPYC, Intel Xeon).", "r²SCAN relaxation, 128 runs (170 atoms): 124 to 938 s each on 16 vCPUs (AMD EPYC, Intel Xeon).", "HSE06 single point, 3 runs (170 atoms): 432 to 1,078 s each on 16 vCPUs (AMD EPYC, Intel Xeon)."]}